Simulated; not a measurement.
{"formula": "PrCu3Ru4O12", "space_group": "Im-3", "property": "surface energy and work function", "of": {"face": "(1 1 0)", "terminations": ["half a plane of O, with 2 O at 0.71 Å and O at 0.91 Å beneath it as cut", "half a plane of O, with O at 0.91 Å beneath it as cut"]}, "method": {"name": "r²SCAN on a slab", "program": "our DFT code", "known_error": "In our r²SCAN tests on four faces of Fe and Ni, work functions were 0.25 to 1.0 eV too low, and Fe's mean surface energy matched measurement; other magnets' are untested."}, "notes": ["The slab was started in the crystal's magnetic order, and no other was tried at the face.", "The surface stress is rough: in our test on one face of a metal, it went from 0.8 to 1.9 N/m with the mesh and the thickness.", "The moments are sizes, for each element's outermost atoms, however deep those lie. Each is within a sphere whose radius is about 0.4 of its atom's shortest bond, so a change in that bond at the face changes the value by that alone.", "The cut leaves half of one plane on each side, and a face that ends in a whole plane can have very different values.", "The cut breaks 10.2 Ru–O (2.00 Å), 5.1 Cu–O (1.93 Å) and 5.1 Pr–O (2.63 Å) bonds per nm², for the two new faces together.", "The slab's two sides differ, so its energy and stress are their means, and any pair of numbers is in the order of the terminations.", "The slab is bare and stoichiometric. A learned potential (PET-OMat) chose its cut and starting positions, from which r²SCAN relaxed it, with its middle held. A reconstruction may have been missed, and no other thickness was tried.", "The remaining notes are on the crystal's structure and ground state.", "Pr is calculated as trivalent, with its 4f electrons held in the core, so their moment and levels are left out. Its PAW file is pslibrary's, regenerated with an added f projector that was set by agreement with VASP.", "r²SCAN binds monovalent Cu in oxides too weakly against divalent Cu and the metal, by about 0.1 eV for each Cu atom in our test against measurement. So it makes Cu₂O unstable against CuO and Cu, though the real one is stable.", "Without a U, r²SCAN can turn an insulating oxide or halide with moments into a metal.", "r²SCAN can give a metal moments that are too large, or that the real one lacks, and can choose the wrong order."], "caution": "The crystal's structure or ground state is in some doubt; see the notes after the results.", "structure": {"cell": {"a": 7.463}, "sites": [["Pr", "2a", 0, 0, 0], ["Cu", "6b", 0, 0.5, 0.5], ["Ru", "8c", 0.25, 0.25, 0.25], ["O", "24g", 0, 0.1717, 0.3071]], "relaxed_in": "r²SCAN", "starting_structure": "a calculated one from the Materials Project", "slab": {"atoms": 40, "thickness_A": 10.6, "surface_cell": {"a": 6.46, "b": 6.46, "gamma": 109.5}}}, "values": {"mean_surface_energy_J_per_m2": 1.56, "work_function_eV": [6.0, 4.78], "mean_tensile_surface_stress_averaged_over_directions_N_per_m": 1.7, "outer_atoms_move_out_from_slab_middle_A": [{"O": -0.21}, {"O": -0.08}], "moment_within_spheres_of_topmost_atoms_μB": [{"Ru": {"least": 0.88, "greatest": 1.21}, "Cu": 0.39}, {"Ru": 0.82, "Cu": 0.2}], "their_moment_within_spheres_in_the_crystal_μB": [{"Ru": 0.83, "Cu": 0.42}, {"Ru": 0.83, "Cu": 0.42}]}, "ground_state": {"method": "r²SCAN", "program": "our DFT code", "energy_above_hull_meV_per_atom": 11, "magnetic_order_without_4f_moments": "ferrimagnetic"}, "notes_on_the_results": {"notes": ["Another cut of this face gives 1.57 J/m², as the mean of its two sides.", "The remaining notes are on the crystal's structure and ground state.", "The ground state leaves out spin–orbit coupling, which is strong on Ru, and can change or remove the moments, and with them the order and any gap."]}, "run_times": {"this_property": ["The learned potential PET-OMat, first guess at the structure, which DFT may not use (20 atoms): 5 s on 4 vCPUs (AMD EPYC).", "The learned potential PET-OMat, screening and relaxations of candidate slabs, 4 runs: from 52 s (at most 96 atoms, 1 face) to 3.6 min (at most 137 atoms, 5 faces) on 16 vCPUs (AMD EPYC), summing to 6.8 min.", "Our DFT code, r²SCAN relaxation in a fixed cell, 5 runs (spin-polarised, cell with vacuum): from 2.0 min (40 atoms, 36 k-points, 6 steps) to 21 min (80 atoms, 24 k-points, 7 steps) on 16 vCPUs, summing to 45 min.", "Our DFT code, r²SCAN single point, 8 runs (spin-polarised): from 2.9 min (40 atoms, 81 k-points, cell with vacuum) to 22 min (80 atoms, 54 k-points, cell with vacuum) on 16 vCPUs (Intel Xeon), summing to 59 min.", "Together these used 30 vCPU-hours.", "These runs were for 5 cuts of its faces together."]}}